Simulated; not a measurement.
{"formula": "Tl2Hg3Te4", "space_group": "C2/c", "property": "relaxed structure and ground state", "method": {"name": "vdW-DF3-opt2", "program": "VASP 6.6.1", "in_general": "The crystal is relaxed with density functional theory in VASP, a plane-wave PAW code, using vdW-DF3-opt2, a nonlocal van der Waals functional, with spin. DFT starts from a learned potential's guess (PET-MAD or PET-OMat) where that lies near the starting structure, and from the starting structure too where the guess goes far. A few collinear magnetic orders are tried wherever a moment survives, and the relaxation keeps the starting symmetry unless such an order lowers it. All this is at 0 K, for perfectly ordered crystals, without zero-point energy, spin–orbit coupling or a Hubbard U. VASP gives the energies, forces and stresses, and our own optimiser moves the atoms and the cell, with the stress corrected for the finite cutoff.", "caveats": ["Spin–orbit coupling, which is left out, may narrow or close this gap. In our tests on 202 insulators with thallium, pooled over methods from PBE and r²SCAN to hybrids and G₀W₀, it took 0.15 eV off the gap in the median, and up to 1.0."]}, "structure": {"cell": {"a": 12.724, "b": 7.509, "c": 13.779, "beta": 118.02}, "sites": [["Tl", "8f", 0.1529, 0.0864, 0.0412], ["Hg", "4e", 0, 0.1417, 0.25], ["Hg", "8f", 0.0581, 0.3751, 0.6525], ["Te", "8f", 0.1099, 0.3665, 0.44], ["Te", "8f", 0.1901, 0.0963, 0.7746]], "relaxed_in": "vdW-DF3-opt2", "starting_structure": "a measured one from the Crystallography Open Database", "before_relaxation": {"space_group": "C2/c", "cell": {"a": 12.648, "b": 7.357, "c": 13.701, "beta": 117.48}, "sites": [["Tl", "8f", 0.1516, 0.0912, 0.0383], ["Hg", "4e", 0, 0.1381, 0.25], ["Hg", "8f", 0.0692, 0.3858, 0.6519], ["Te", "8f", 0.1053, 0.3702, 0.4337], ["Te", "8f", 0.185, 0.0987, 0.7702]]}}, "values": {"volume_Å3_per_atom": 32.28, "density_g_per_cm3": 8.69, "formation_energy_eV_per_atom": -0.158, "band_gap_eV": 0.45, "least_direct_gap_eV": 0.45, "magnetic_order": "none"}, "measured": ["Measured at an unlisted temperature: a = 12.648 Å, b = 7.357 Å, c = 13.701 Å and β = 117.48° (Johnsen et al., Chemistry of Materials, 2011; COD 4000819). The relaxed volume is 2.8% larger. In the measured cell, the relaxed fractional coordinates put every atom within 0.17 Å of its measured place."], "notes_on_the_results": {"notes": ["Relaxed Tl₂Hg₃Te₄: space group C2/c, 18 atoms in the primitive cell, 32.28 Å³ per atom, 8.69 g/cm³", "Neighbours: Tl has 5 Te at 3.32 to 3.92 Å, 1 Hg at 3.51 Å and 1 Tl at 3.74 Å [1 more Te at 4.06 Å]. Hg1 has 4 Te (2 at 2.87 and 2 at 2.90 Å) [HgTe₄ tetrahedron, angles 104 to 119°]. Hg2 has 4 Te (2 at 2.72, 1 at 3.29 and 1 at 3.32 Å, the nearest two 164° apart) and 1 Tl at 3.51 Å [HgTe₄, with angles of 73 to 164°]. Te1 has 3 Hg (1 at 2.72, 1 at 2.87 and 1 at 3.29 Å, the nearest two 93° apart) and 2 Tl at 3.34 and 3.62 Å. Te2 has 3 Hg (1 at 2.72, 1 at 2.90 and 1 at 3.32 Å, the nearest two 99° apart) and 3 Tl (1 at 3.32, 1 at 3.37 and 1 at 3.92 Å). The shortest Hg–Hg distance is 3.62 Å.", "DFT ends in this structure both from the starting structure and from a learned potential's guess.", "Formation energy: −0.158 eV per atom, from hcp Tl (space group P6_3/mmc), bcc Hg (space group Im-3m; vdW-DF3-opt2 puts this form 17 meV per atom lower than α-Hg) and trigonal Te (space group P3_121).", "Magnetism: no moments survive from a start with parallel spins.", "Band gap (vdW-DF3-opt2): 0.45 eV, direct, at Γ. Spin–orbit coupling, which is left out, may narrow or close this gap. In our tests on 202 insulators with thallium, pooled over methods from PBE and r²SCAN to hybrids and G₀W₀, it took 0.15 eV off the gap in the median, and up to 1.0."]}, "run_times": {"this_calculation": ["VASP, vdW-DF3-opt2 single point, 4 runs (18 atoms): from 2.2 min (15 k-points, spin-polarised, light settings) to 8.6 min (4×4×4 k-mesh) on 32 vCPUs (AMD EPYC), summing to 20 min.", "The learned potential PET-OMat, finite-difference Hessian to precondition DFT's relaxation, 3 runs (18 atoms): 11 to 13 s each on 4 vCPUs (AMD EPYC), summing to 36 s.", "VASP, vdW-DF3-opt2 relaxation, 3 runs (18 atoms): from 9.9 min (15 k-points, 6 steps) to 19 min (15 k-points, 7 steps) on 32 vCPUs (AMD EPYC), summing to 42 min.", "VASP, vdW-DF3-opt2 single point with band energies (18 atoms, 48 k-points, bands at 96 k-points): 16 min on 32 vCPUs (AMD EPYC).", "Together these used 42 vCPU-hours."]}}